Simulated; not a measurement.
{"what": "The passage of one H₂O molecule from the gas through monolayer 1H-MoS₂ with two S vacancies, one in each face and as close as they can be.", "series": ["Gases through monolayer 1H-MoS₂ with two S vacancies, one in each face and as close as they can be (the gas changes)", "H₂O through openings in monolayer 1H-MoS₂ (the opening changes)", "H₂O through sheets with two chalcogen vacancies, one in each face and as close as they can be (the sheet changes)"], "method": "Plane-wave PAW DFT in VASP 6.6.1, with Gaussian smearing of 0.01 eV, and a correction of the energy for the cell's dipole. Structures, and every value that names no other method, are from r²SCAN+rVV10 on Γ alone, at its own lattice constant. Structures, paths and vibrations are on quicker settings (450 eV, coarser grids and softer datasets), and the values under energies are single points at 500 eV. At each minimum and top the next lower total moment was tried too. So was the next higher, if the free guest and the empty sheet have that much, if moments were opposed, or if the gap for turning a spin was under 1.2 eV. Where a low-lying state had two or more unpaired electrons on separate atoms, one start with those opposed was tried as well. The values of HSE06+D3(BJ), rev-vdW-DF2, RPBE+D3(0) are single points at those structures, from r²SCAN+rVV10's lowest spin state and any of another total within 0.4 eV, and not their own minima or saddles. D3 is added by the library dftd3, with no three-body term. Each value under energies includes the change that r²SCAN+rVV10 gave on a shifted 2×2 k-mesh. The periodic cell is neutral, with one guest, and the sheet free-standing, with no substrate or field. Spin is collinear, with no spin–orbit coupling. Energies are static, with no zero-point or thermal terms, except where they say so.", "search": "The learned potential PET-MAD-S 1.6 proposed the structures. It relaxed the gas from 36 random places and turns within the sheet, each at a fixed height and within 2.0 Å of the defect's middle, and from ten above it. From 4 of the lowest of those in which the gas and the sheet stayed whole, it pulled the gas out to both sides, which gave no whole way through. For its well, r²SCAN+rVV10 also relaxed the gas from just over that middle, in two turns. Minima were relaxed in r²SCAN+rVV10 with every atom free and the cell fixed. No way was tried on which the gas comes out in pieces or changes atoms with the sheet, and reactions weren't searched for, so a lower route or minimum may exist.", "lab_check": "This kind missed four of its five marks against measurements, in r²SCAN+rVV10, one of them only for want of two rates. The barriers out of bilayer silica's cage for Ar, Kr and Xe are 1% under, 11% over and 22% over those that we infer from release temperatures on Ru (Zhong et al., Adv. Funct. Mater. 29, 1806583), so their rise from Ar to Xe is 57% too steep. Ten wells on graphene are 19% deeper in all than values scaled from graphite's, and neon's twice as deep. Three wells' heights are within 4%. Of twelve measured limits on rates through perfect sheets, ten are met, and for two we have no rate. We found no measured barrier for a known vacancy, boundary or hole, so those are unchecked.", "known_errors": "The search can miss a lower path or minimum. Eight random cases were searched again, harder and from another seed: seven gave the same within 2 meV, and one a top 16% higher. In cells 1.8 times as large, three cases on graphene and h-BN had tops and wells within 7%. The other functionals are at the main one's lattice constant, so part of their spread is strain. In graphene and h-BN, RPBE gains about 0.8 eV for each Å by which the sheet's bonds lengthen in all, which can be most of a low barrier, and rev-vdW-DF2 a third of that. On the chalcogenides that turns the relaxations' noise into up to 0.01 eV, or all of helium's well. ", "definitions": "Energies count from the free, relaxed gas and the empty sheet, unless they say otherwise. The path runs from above the sheet to below it. A height is that of the gas's centre of mass over the sheet's middle plane, as that lies about the opening. A well is a minimum in which the gas is whole, and none of its atoms lies within 1.2 times their covalent radii's sum of one of the sheet's. A minimum that fails that test counts as bonded, but for a noble gas's. The energy that is simply called the well's is that of the lowest before the path's first hump, or where the faces are alike, of any deeper one after its last, whose mirror image would come first. One within the opening is any between the first and last humps, and can lie outside the sheet. The contacts are the shortest, and the tightest for the atoms' covalent radii, and needn't be whole shells. An element's widening is the mean move, away from the gas and within the sheet's plane, of its atom that is nearest to the gas and any up to 0.3 Å further. A tilt is the angle of the line from its O to the mean of its H from the upward normal.", "empty_sheet": {"cell": "Mo27S52", "lattice_constant_A": 3.176, "faces_are_alike": true, "widest_straight_channel_radius_to_the_nuclei_A": 1.73, "cell_moment_muB": 0, "gap_between_the_cells_levels_at_Γ_eV": {"r²SCAN+rVV10": 1.19, "HSE06+D3(BJ)": 1.69}, "about": "It was relaxed from the lowest form that an earlier search, in our DFT code, had found from starts near the plain cut. One whose atoms have hopped to other sites could be lower.", "largest_move_as_the_opening_relaxed_A": 0.19}, "free_gas": {"bonds_A": ["O–H 0.964", "O–H 0.964"], "moment_muB": 0}, "outcome": "There is no barrier to give, as the learned potential found no way on which the gas came through whole and left the sheet's atoms in their places. DFT didn't test that. The search met a minimum in which the gas has broken, 1.95 eV under the free gas in r²SCAN+rVV10, which includes any change in the sheet's own form. The barrier to that wasn't calculated.", "energies": {"well_over_the_free_gas_eV": {"r²SCAN+rVV10": -0.225, "HSE06+D3(BJ)": -0.21, "rev-vdW-DF2": -0.184, "RPBE+D3(0)": -0.172}, "bonded_minimum_over_the_free_gas_eV": {"r²SCAN+rVV10": -1.95, "HSE06+D3(BJ)": -2.18, "rev-vdW-DF2": -1.6, "RPBE+D3(0)": -1.24}}, "agreement": {"well_over_the_free_gas": "The 4 functionals span 0.053 eV (24% of r²SCAN+rVV10's value), and agree on the sign."}, "well": {"height_A": 3.51, "from_the_axis_A": 0.06, "tilt_degrees": 40, "own_bonds_A": ["O–H 0.966", "O–H 0.966"], "closest_contacts_A": ["H to S 2.93", "O to Mo 3.79", "O to Mo 3.83", "O to Mo 3.87", "H to Mo 3.61", "O to S 3.51"], "bader_charge_e": -0.01, "largest_move_of_a_sheet_atom_A": 0.01, "cell_moment_muB": 0, "gap_between_the_cells_levels_at_Γ_eV": {"r²SCAN+rVV10": 1.19, "HSE06+D3(BJ)": 1.69}}, "bonded_minimum": {"height_A": 1.17, "from_the_axis_A": 0.0, "tilt_degrees": 179, "own_bonds_A": ["O–H 2.196", "O–H 0.969"], "closest_contacts_A": ["O to Mo 2.16", "O to Mo 2.16", "O to Mo 2.16", "H to Mo 2.02", "H to Mo 2.03", "H to Mo 2.04"], "bader_charge_e": -0.96, "largest_move_of_a_sheet_atom_A": 0.15, "cell_moment_muB": {"r²SCAN+rVV10": 2.0, "HSE06+D3(BJ)": 2.0, "rev-vdW-DF2": 2.0, "RPBE+D3(0)": 2.0}, "largest_opposed_moments_in_the_atoms'_spheres_muB": {"HSE06+D3(BJ)": [0.66, -0.11]}, "gap_between_the_cells_levels_at_Γ_eV": {"r²SCAN+rVV10": 0.86, "HSE06+D3(BJ)": 1.54}}, "structures": {"about": "Cartesian positions in Å, from r²SCAN+rVV10, of the guest and then of 24 of the sheet's atoms about its way.", "cell": [[14.29, 8.25, 0.0], [-14.29, 8.25, 0.0], [0.0, 0.0, 17.0]], "empty": ["Mo 3.12 -1.80 0.00", "Mo 1.42 0.82 0.00", "S 3.05 0.02 1.56", "S 3.05 0.02 -1.56", "Mo 4.72 0.92 0.00", "Mo -1.42 0.82 0.00", "Mo -3.15 3.62 0.00", "S -1.54 2.63 1.56", "S -1.54 2.63 -1.56", "Mo 0.00 3.60 0.00", "S 1.54 2.63 1.56", "S 1.54 2.63 -1.56", "Mo 3.15 3.62 0.00", "Mo -1.56 -4.54 0.00", "Mo -3.12 -1.80 0.00", "S -1.51 -2.65 1.56", "S -1.51 -2.65 -1.56", "Mo 1.56 -4.54 0.00", "Mo 0.00 -1.64 0.00", "S 1.51 -2.65 1.56", "S 1.51 -2.65 -1.56", "Mo -4.72 0.92 0.00", "S -3.05 0.02 1.56", "S -3.05 0.02 -1.56"], "well": ["O -0.06 0.08 3.46", "H 0.14 0.47 4.32", "H 0.32 -0.81 3.49", "Mo 3.12 -1.80 0.00", "Mo 1.42 0.82 0.00", "S 3.05 0.02 1.55", "S 3.05 0.02 -1.55", "Mo 4.72 0.92 0.00", "Mo -1.42 0.82 0.00", "Mo -3.15 3.62 0.00", "S -1.54 2.63 1.55", "S -1.54 2.63 -1.56", "Mo 0.00 3.60 0.00", "S 1.54 2.63 1.56", "S 1.54 2.63 -1.55", "Mo 3.15 3.62 0.00", "Mo -1.56 -4.54 0.00", "Mo -3.12 -1.80 0.00", "S -1.51 -2.65 1.55", "S -1.51 -2.65 -1.56", "Mo 1.56 -4.54 0.00", "Mo 0.00 -1.64 -0.01", "S 1.51 -2.65 1.55", "S 1.51 -2.65 -1.55", "Mo -4.72 0.92 0.00", "S -3.05 0.02 1.55", "S -3.05 0.02 -1.56"], "bonded_minimum": ["O 0.00 0.00 1.27", "H 0.00 0.01 -0.93", "H 0.00 0.00 2.24", "Mo 3.15 -1.82 0.01", "Mo 1.54 0.89 0.05", "S 3.15 0.00 1.58", "S 3.10 0.01 -1.54", "Mo 4.74 0.91 0.01", "Mo -1.54 0.89 0.05", "Mo -3.16 3.65 0.01", "S -1.57 2.73 1.58", "S -1.56 2.68 -1.54", "Mo 0.00 3.64 0.01", "S 1.57 2.73 1.58", "S 1.56 2.68 -1.54", "Mo 3.16 3.64 0.00", "Mo -1.58 -4.56 0.00", "Mo -3.15 -1.82 0.00", "S -1.58 -2.73 1.58", "S -1.54 -2.69 -1.54", "Mo 1.58 -4.56 0.00", "Mo 0.00 -1.78 0.05", "S 1.58 -2.73 1.58", "S 1.54 -2.69 -1.54", "Mo -4.74 0.91 0.01", "S -3.15 0.00 1.58", "S -3.10 0.02 -1.54"]}, "run_times": ["r²SCAN+rVV10 relaxations of the perfect sheet's unit in VASP, at eight lattice constants (3 atoms): 1,317 s on 8 vCPUs (AMD EPYC).", "r²SCAN+rVV10 relaxation in VASP, with any trials of other spin states, 6 runs (79 to 82 atoms): 935 to 4,983 s each on 32 vCPUs (AMD EPYC, Intel Xeon).", "r²SCAN+rVV10 relaxation in VASP, with any trials of other spin states (3 atoms): 185 s on 8 vCPUs (AMD EPYC).", "a search for resting places and paths, by the learned potential PET-MAD-S 1.6 (82 atoms): 839 s on 8 vCPUs (AMD EPYC).", "single points in VASP, with any trials of other spin states, by r²SCAN+rVV10, rev-vdW-DF2, RPBE+D3(0), 3 runs (79 to 82 atoms): 5,255 to 13,398 s each on 16 vCPUs (AMD EPYC).", "single points in VASP, with any trials of other spin states, by r²SCAN+rVV10, HSE06+D3(BJ), 3 runs (79 to 82 atoms): 3,960 to 14,378 s each on 32 vCPUs (AMD EPYC, Intel Xeon).", "the guest's vibrations by finite differences, in r²SCAN+rVV10, in VASP (3 atoms): 719 s on 8 vCPUs (AMD EPYC).", "single points in VASP, with any trials of other spin states, by r²SCAN+rVV10, rev-vdW-DF2, RPBE+D3(0) (3 atoms): 275 s on 8 vCPUs (AMD EPYC).", "single points in VASP, with any trials of other spin states, by r²SCAN+rVV10, HSE06+D3(BJ) (3 atoms): 217 s on 8 vCPUs (Intel Xeon).", "single points in VASP, with any trials of other spin states, by r²SCAN+rVV10 (3 atoms): 125 s on 8 vCPUs (AMD EPYC)."]}